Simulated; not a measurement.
{"formula": "Ba2PdPt4Ge3", "space_group": "P-4m2", "property": "band gap", "method": {"name": "HSE06, without phonons or spin–orbit coupling", "program": "dft", "known_error": "In our tests HSE06 closed several narrow gaps, of up to 0.3 eV, and an optical one of 0.75 eV. A zero can also be false where the real crystal has a lower symmetry."}, "structure": {"cell": {"a": 4.493, "c": 10.341}, "sites": [["Ba", "2g", 0, 0.5, 0.243], ["Pd", "1a", 0, 0, 0], ["Pt", "1c", 0.5, 0.5, 0.5], ["Pt", "1d", 0, 0, 0.5], ["Pt", "2g", 0, 0.5, 0.8604], ["Ge", "1b", 0.5, 0.5, 0], ["Ge", "2g", 0, 0.5, 0.618]], "relaxed_in": "r²SCAN", "starting_structure": "a calculated one from the Alexandria database"}, "values": {"band_gap_eV": 0.0, "band_gap_with_spin_orbit_eV": null}, "ground_state": {"method": "r²SCAN", "program": "dft", "energy_above_hull_meV_per_atom": 91, "band_gap_eV": 0.0, "band_gap_with_spin_orbit_eV": 0.0, "magnetic_order": "none"}, "notes_on_the_results": {"notes": ["HSE06 with spin–orbit coupling wasn't run, since so plain a metal would have no gap with it either."]}, "run_times": {"this_property": ["HSE06 single point with band energies (10 atoms, 72 k-points, bands at 6 k-points): 43 s on 16 vCPUs (Intel Xeon)."]}}